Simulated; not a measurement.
{"formula": "Rb3Mn2Cl9", "space_group": "C2/c", "property": "magnetic ground state among collinear orders", "method": {"name": "r²SCAN+U+rVV10 (U = 1.7 eV on Mn)", "program": "dft", "known_error": "On oxides and halides with a U in our tests, it told rightly whether a magnet has a net moment or is an antiferromagnet in 158 of 184, missed measured ordered moments by 0.3 μB on average, and gave an order to 10 of 11 that really have none. Its competing phases and elements may have used any of our builds. Put on one zero, their energies agreed within 0.13 meV per atom in nine of ten, but about one magnetic run in fifty ended in another state."}, "notes": ["The moments are spins alone, and a site's is that within a sphere whose radius is about 0.4 of its atom's shortest bond.", "A label such as Cl3 counts that element's sites, in the structure's order.", "In our tests on five chlorides and bromides, the gap in r²SCAN with a U was up to 1.5 eV too narrow."], "caution": "Some of these results are doubtful; see the notes after them.", "structure": {"cell": {"a": 13.787, "b": 11.895, "c": 9.066, "beta": 99.21}, "sites": [["Rb", "4e", 0, 0.0882, 0.25], ["Rb", "8f", 0.1729, 0.413, 0.0927], ["Mn", "8f", 0.0996, 0.2548, 0.6639], ["Cl", "4e", 0, 0.5956, 0.25], ["Cl", "8f", 0.0755, 0.3352, 0.4334], ["Cl", "8f", 0.0933, 0.1711, 0.8942], ["Cl", "8f", 0.1501, 0.0888, 0.5786], ["Cl", "8f", 0.2494, 0.1535, 0.2384]], "relaxed_in": "r²SCAN+U+rVV10 (U = 1.7 eV on Mn)", "starting_structure": "a calculated one from the Alexandria database"}, "values": {"magnetic_order": "antiferromagnetic", "kind_of_order_is_decided_in_this_method": true, "net_moment_μB_per_formula_unit": 0.0, "site_moments_μB": {"Mn": [3.73, -3.73], "Cl3": [0.08, -0.08], "Cl5": [0.05, -0.05], "Cl4": [0.04, -0.04], "Cl2": [0.04, -0.04]}, "list_of_orders_from_another_structure_or_filling": [{"order": "parallel spins", "energy_meV_per_magnetic_atom": 0}, {"order": "spins opposed in none of the Mn–Mn pairs at 3.26 Å, none at 5.57 Å and 1/3 at 6.87 Å", "energy_meV_per_magnetic_atom": 30}, {"order": "spins opposed in all of the Mn–Mn pairs at 3.26 Å, all at 5.57 Å and 1/3 at 6.87 Å", "energy_meV_per_magnetic_atom": 38}, {"order": "the ground state's order (spins opposed in all of the Mn–Mn pairs at 3.26 Å, none at 5.57 Å and 2/3 at 6.87 Å)", "energy_meV_per_magnetic_atom": 38}]}, "ground_state": {"method": "r²SCAN+U+rVV10", "program": "dft", "energy_above_hull_meV_per_atom": 28}, "notes_on_the_results": {"notes": ["By their coarse meshes of k-points, the list's energies can be several meV off.", "The runs in the list of orders had another structure, spin state or filling of the orbitals than the ground state, so their energies don't measure the coupling of its spins.", "The crystal's relaxation began in space group R-3c with 28 atoms in the primitive cell, and didn't keep that symmetry.", "Spins are opposed in all of the Mn–Mn pairs at 3.37 Å. The spins form alternating (1 0 −2) layers, 2.2 Å apart.", "This is the lowest state found from 14 collinear starts. The list's distances and energies, per Mn, are from rougher runs with fewer k-points, on the structure to which parallel spins first relaxed. With the two compared states relaxed and with the full k-points, this state lies 3.1 meV per Mn below parallel spins. The list leaves out further states, from +40 up.", "This order ends lower than in the list, after a relaxation that strains the crystal by up to 2.0% and shifts atoms by up to 0.25 Å.", "Parallel spins gain 100 meV per Mn on leaving the crystal's symmetry, under which the electrons share a degenerate level's orbitals equally. That comes from filling some of those orbitals rather than others, together with the distortion, and mostly from the filling if the atoms hardly move. The comparison of the orders allows for it.", "The electrons with a U may settle in several states, and this is the lowest that a search found in this cell."]}}